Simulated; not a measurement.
{"series": "Crystals of M(C14H23N2O2)(Me)2 (C14H23N2O2 is CC(C1=NC(C(C)C)CO1)=C1[N-]C(C(C)C)CO1; Me is [CH3-])", "what_changes": "the metal M, or the crystal's form", "about": "These values are gathered from the members' own records, and the series may have further members that aren't given here. A pair of members is compared in the methods that have both. The methods disagree on it if two put it in opposite orders, each by more than any stated margin, and it's otherwise too close to tell if one is within that margin. Signs are counted likewise. A percentage is null where the mean size is within the margin. Agreement between methods doesn't show that they're right.", "quantities": [{"quantity": "the static energy of sublimation, in kJ/mol", "methods_and_checks": ["Plane-wave PAW DFT in VASP 6.6.1, at 520 eV, without spin–orbit coupling. rev-vdW-DF2 relaxed the crystal, with its cell and in its starting symmetry unless a mode at Γ proved clearly unstable, and the free molecule. r²SCAN-D4, r²SCAN+rVV10 and, in all but the dearest crystals, PBE0-D4 are single points on those structures. The compound is taken to stay this crystal and to evaporate whole: melting, other crystal forms, the loss of a ligand and decomposition weren't calculated, so a value doesn't show that it can be sublimed. In a check against measurements, rev-vdW-DF2 met our marks for enthalpies and temperatures, but missed our mark for changes between like compounds. They're mostly halides, carbonyls, cyclopentadienyls and β-diketonates, with no amide or alkoxide. Some vibrations, single points and gases' shapes were redone after its first scores. On 69 measured crystals the enthalpy's mean error was 13% in rev-vdW-DF2, 13% in r²SCAN-D4, 19% in r²SCAN+rVV10 and 11% in PBE0-D4, with biases of +8%, +3%, +17% and +3%. Part of that is the measurements', as two of one compound differ by 13% on average, in the 39 that have several. In rev-vdW-DF2 the change between 92 like pairs was off by 14 kJ/mol (81% of its mean size), with the right sign in 40 of the 53 changes of 10 kJ/mol or more. On 29, the kelvins at which a measured pressure is reached were off by 8%, 12%, 8% and 12%, in that order of methods, and the pressures by a mean 1.0, 1.6, 1.0 and 1.7 powers of ten. For the 16 metal-organics, hypothetical packings included, log10 of the calculated pressure over the measured one averaged +1.2, +1.9, +0.1 and +2.4, and 9 M(acac)3's entropies of sublimation were 12 to 20% too high, which r²SCAN+rVV10's high enthalpies offset. Hypothetical packings were off by 24% in 25 enthalpies and 15% in 6 temperatures, in rev-vdW-DF2. The worst temperature, ZrBr4's, was off by -44%."], "members": [{"member": "Al(C14H23N2O2)(Me)2 in P2_12_12_1, COD 4062660", "rev-vdW-DF2": 121.0, "r²SCAN-D4": 107.0, "r²SCAN+rVV10": 122.1, "PBE0-D4": 103.3}, {"member": "Ga(C14H23N2O2)(Me)2 in P2_12_12_1, hypothetical, packed as its analogue in COD 4062660", "rev-vdW-DF2": 118.2, "r²SCAN-D4": 107.1, "r²SCAN+rVV10": 120.6, "PBE0-D4": 105.3}], "agreement": {"margin": 2.0, "all methods": {"on_each_member's_sign": {"agree": 2, "disagree": 0}, "on_each_pair's_order": {"agree": 0, "disagree": 0, "too_close_to_tell": 1}}, "r²SCAN-D4 against rev-vdW-DF2": {"on_each_member's_sign": {"agree": 2, "disagree": 0}, "on_each_pair's_order": {"agree": 0, "disagree": 0, "too_close_to_tell": 1}, "mean_difference": -12.6, "mean_absolute_difference_as_percent_of_the_mean_size": 10.5, "mean_absolute_difference_in_changes_between_members_as_percent_of_their_mean_size": 103.6}, "r²SCAN+rVV10 against rev-vdW-DF2": {"on_each_member's_sign": {"agree": 2, "disagree": 0}, "on_each_pair's_order": {"agree": 0, "disagree": 0, "too_close_to_tell": 1}, "mean_difference": 1.75, "mean_absolute_difference_as_percent_of_the_mean_size": 1.5, "mean_absolute_difference_in_changes_between_members_as_percent_of_their_mean_size": 46.4}, "PBE0-D4 against rev-vdW-DF2": {"on_each_member's_sign": {"agree": 2, "disagree": 0}, "on_each_pair's_order": {"agree": 0, "disagree": 0, "too_close_to_tell": 1}, "mean_difference": -15.3, "mean_absolute_difference_as_percent_of_the_mean_size": 12.8, "mean_absolute_difference_in_changes_between_members_as_percent_of_their_mean_size": 171.4}}}]}